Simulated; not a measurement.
{"formula": "Tb3InN", "space_group": "Pm-3m", "property": "optical response and colour of a metal", "method": {"name": "r²SCAN", "program": "our DFT code", "known_error": "In our tests on 21 metals, its reflectance near 633 nm missed the measured one by 4 percentage points in the median, but by 19 to 28 in copper, TiN and AuAl₂, and in an earlier test by 38 in VN."}, "notes": ["The spectrum is that of independent particles, without local fields or spin–orbit coupling. The free electrons' damping isn't calculated, but taken as 0.1 eV. The transitions between bands are smeared by 0.1 eV, and their lifetimes, which would smooth peaks and dips, are left out.", "A reflectance is a flat surface's at normal incidence, and the colour is that of its mirror reflection in daylight. They and ε are means over polarisations. The film is free-standing and has that mean ε, and the sunlight is AM1.5G. The sphere is far smaller than the wavelength, and a value for a range is a mean over photon energy. The dip is the lowest clear local minimum from 390 to 750 nm, and its place is only rough.", "The 4f electrons of Tb are held in the core, so every transition from or to them is missing.", "The lowest plasmon is taken as the first energy at which ε₁ rises through zero with an ε₂ under 2, or under 5 if that zero is sharp. The strongest peak of energy loss can lie far higher.", "The remaining notes are on the crystal's structure and ground state.", "Tb is calculated as trivalent, with its 4f electrons held in the core, so their moment and levels are left out. Its PAW file is pslibrary's, regenerated with an added f projector that was set by agreement with VASP."], "values": {"unscreened_plasma_energy_of_free_electrons_eV": 3.28, "lowest_plasmon_eV": 0.73, "interband_onset_eV": 1.07, "width_of_clear_window_above_plasmon_eV": 0.34, "reflectance_percent": {"450 nm": 52, "550 nm": 58, "633 nm": 59, "650 nm": 58}, "permittivity_at_633_nm": {"ε1": 6.9, "ε2": 33}, "dip_in_reflectance": {"wavelength_nm": 480, "reflectance_percent": 48}, "interband_ε2": {"0.5 eV": 0.01, "0.75 eV": 0.0, "1 eV": 0.2, "1.25 eV": 9.1, "1.5 eV": 15, "2 eV": 32, "3 eV": 12, "5 eV": 6.8}, "colour_CIELAB": {"L*": 80, "a*": 2, "b*": 6, "C*": 6}, "sunlight_absorbed_by_an_opaque_piece_percent": 51, "daylight_through_a_10_nm_film_percent": 20, "absorption_of_a_small_sphere_in_water_um2_per_um3": {"400 to 700 nm": 15, "700 to 1350 nm": 2.0}, "mean_interband_ε2_from_800_to_2500_nm": 4.5}, "structure": {"cell": {"a": 4.825}, "sites": [["Tb", "3c", 0, 0.5, 0.5], ["In", "1a", 0, 0, 0], ["N", "1b", 0.5, 0.5, 0.5]], "relaxed_in": "r²SCAN", "starting_structure": "a measured one from the Crystallography Open Database"}, "ground_state": {"method": "r²SCAN", "program": "our DFT code", "energy_above_hull_meV_per_atom": 0, "magnetic_order_without_4f_moments": "none"}, "notes_on_the_results": {"notes": ["With the transitions between bands, the lowest plasmon lies at 0.73 eV, where the mean ε₁ rises through zero and ε₂, with the free electrons' part, is 2.7. With such a loss a zero counts only if its width is under a fifth of its energy, and this one's width is 0.09 eV, which depends on the assumed damping.", "Up to 8 eV, the mean ε₂ of the transitions between bands has local peaks of 34 at 1.9 eV, 9.0 at 4.2 eV and 4.2 at 7.4 eV. It first reaches 1 at 1.07 eV. It stays under 1 from the plasmon up to 1.07 eV, which is a clear window of 0.34 eV.", "Between 0.5 and 5 eV, a small sphere of it in water absorbs with its most prominent peak at 3.68 eV, where its cross-section for each volume is 60 μm² per μm³ and ε is −1.4 + 5.9i. By 5 eV that cross-section has risen further, to 75. The sphere's plasmon needs ε₁ near −3.5 and a small ε₂."]}, "run_times": {"this_property": ["Our DFT code, r²SCAN single point with independent-particle optics (5 atoms, 9×9×9 k-mesh, 48 empty bands): 66 s on 4 vCPUs (AMD EPYC)."]}}